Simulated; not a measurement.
{"formula": "BaLaCuO2(BO3)", "space_group": "P4bm", "property": "electronic permittivity and Born charges", "method": {"name": "HSE06 perturbation theory, with the ions held, on the structure from r²SCAN, in its magnetic order", "program": "dft", "known_error": "In our tests of HSE06 on 15 magnetic insulators, beside four in which it gave no value or didn't finish, the electronic permittivity was typically 6% from the measured one, and no crystal's mean error was much over 10%, except in two compounds of Eu, whose values were 20 and 51% too high."}, "notes": ["The indices and the reflectance, at normal incidence, hold well below the gap and above the vibrations, and the polarisability is by Clausius and Mossotti's relation. A single permittivity is a mean over directions, and the single index and the reflectance follow from the mean electronic permittivity. The principal indices are listed lowest first, and the birefringence is their spread.", "Tensors have x along a and y in the plane of a and b, and a Born tensor is that of the atom at its site's listed position, with a row for each direction of the field. An element's sites are numbered in the structure's order.", "The structure's stability wasn't tested in HSE06.", "The remaining notes are on the crystal's structure and ground state.", "r²SCAN can choose the wrong magnetic order, or give one to a crystal that really has none."], "caution": "Some of these results are doubtful; see the notes after them.", "structure": {"cell": {"a": 5.564, "c": 7.543}, "sites": [["Ba", "2a", 0, 0, 0], ["La", "2a", 0, 0, 0.4951], ["Cu", "2b", 0.5, 0, 0.2656], ["B", "2b", 0.5, 0, 0.7666], ["O", "2b", 0.5, 0, 0.9502], ["O", "4c", 0.1541, 0.6541, 0.6791], ["O", "4c", 0.2519, 0.7519, 0.284]], "relaxed_in": "r²SCAN", "starting_structure": "a measured one from the Crystallography Open Database"}, "values": {"electronic_permittivity": 4.06, "refractive_index": 2.01, "principal_refractive_indices": [1.922, 2.06, 2.06], "birefringence": 0.137, "reflectance_below_the_gap": 0.113, "electronic_polarisability_Å3_per_formula_unit": 14.1, "electronic_permittivity_tensor": [[4.24, 0, 0], [0, 4.24, 0], [0, 0, 3.7]], "born_charges_e": [{"site": "Ba", "mean": 2.82, "tensor": [[2.79, -0.02, 0], [0.02, 2.79, 0], [0, 0, 2.89]]}, {"site": "La", "mean": 4.03, "tensor": [[4.06, 0.03, 0], [-0.03, 4.06, 0], [0, 0, 3.95]]}, {"site": "Cu", "mean": 2.05, "tensor": [[2.47, -0.01, 0], [-0.01, 2.47, 0], [0, 0, 1.21]]}, {"site": "B", "mean": 2.28, "tensor": [[1.89, -1.06, 0], [-1.06, 1.89, 0], [0, 0, 3.06]]}, {"site": "O1", "mean": -2.19, "tensor": [[-1.79, 0.09, 0], [0.09, -1.79, 0], [0, 0, -2.99]]}, {"site": "O2", "mean": -2.17, "tensor": [[-2.17, -0.15, 0.45], [-0.15, -2.17, 0.45], [0.45, 0.45, -2.18]]}, {"site": "O3", "mean": -2.32, "tensor": [[-2.55, -0.26, -0.01], [-0.26, -2.55, -0.01], [0.01, 0.01, -1.87]]}]}, "ground_state": {"method": "r²SCAN", "program": "dft", "energy_above_hull_meV_per_atom": 0, "magnetic_order": "antiferromagnetic"}, "notes_on_the_results": {"notes": ["Where the gap without exact exchange is narrow or closed, as it is here, HSE06's electronic permittivity can be far off.", "The remaining notes are on the crystal's structure and ground state.", "Without a U, the gap in r²SCAN of a compound with moments on an open d shell can be several times too narrow."]}, "run_times": {"this_property": ["HSE06 single point (18 atoms, 36 k-points, spin-polarised): 50 s on 16 vCPUs (AMD EPYC).", "HSE06 DFPT permittivity and Born charges with their ground state (18 atoms, 36 k-points, spin-polarised): 13 min on 32 vCPUs (AMD EPYC).", "Together these used 7.1 vCPU-hours."]}}